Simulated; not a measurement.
{"material": "amorphous Si₅₄B₃₆Zn₁₀ oxide", "nominal_atomic_percent": {"B": 13.24, "O": 63.24, "Si": 19.85, "Zn": 3.68}, "how_its_cells_were_made": "The learned potential PET-MAD-S 1.6 cooled 6 melts of about 101 atoms (starting temperature 4100 to 4500 K) at 110 to 120 K/ps, with its pressure corrected to DFT's, to 45% of their starting temperature, and then to 300 K in a few ps. VASP, in r²SCAN+rVV10 without spin, then relaxed each glass's atoms and volume at 0 K. Springs kept the hot anions from pairing. So fast a quench leaves more disorder than a real glass has, and the composition may really crystallise or unmix.", "cell": "Number 1 of 6. One cell's values scatter about the glass's.", "atoms_in_the_cell": {"B": 14, "O": 65, "Si": 20, "Zn": 4}, "structure": {"method": "A learned potential's quench, last relaxed in r²SCAN+rVV10 by our DFT code.", "cubic_cell_side_angstrom": 11.336, "positions_angstrom": {"B": [[4.22, 4.09, 1.28], [2.45, 5.92, 0.59], [6.83, 3.43, 7.31], [8.54, 2.11, 8.65], [7.78, 8.31, 8.95], [8.72, 7.4, 1.1], [0.89, 5.84, 9.88], [6.52, 1.45, 3.78], [3.33, 0.11, 4.79], [10.91, 2.02, 8.19], [2.06, 6.62, 2.91], [10.28, 6.91, 2.95], [8.71, 2.87, 10.93], [3.38, 1.01, 7.03]], "O": [[8.97, 8.72, 0.94], [5.81, 0.68, 2.93], [10.64, 8.19, 3.22], [3.89, 3.8, 4.85], [7.31, 2.54, 8.24], [0.65, 10.22, 4.07], [6.94, 10.31, 0.8], [7.2, 9.78, 5.38], [0.26, 1.39, 0.23], [0.18, 1.11, 8.99], [6.24, 5.13, 4.94], [8.68, 7.32, 9.13], [2.24, 0.05, 10.39], [0.27, 3.11, 7.78], [7.59, 0.91, 4.46], [0.3, 8.38, 8.26], [9.44, 0.01, 1.07], [4.49, 1.36, 9.9], [1.72, 6.44, 1.57], [4.46, 3.89, 9.29], [9.58, 1.92, 7.79], [5.27, 8.96, 6.96], [9.94, 5.24, 8.14], [5.75, 6.04, 10.15], [5.34, 3.6, 0.82], [8.12, 4.07, 10.62], [4.63, 9.94, 2.09], [3.22, 0.45, 3.48], [2.14, 6.12, 10.56], [3.06, 1.09, 5.7], [7.33, 4.71, 7.25], [7.81, 9.12, 7.83], [4.62, 10.18, 10.82], [3.48, 3.54, 2.29], [5.54, 7.99, 0.68], [3.88, 11.18, 7.56], [3.19, 2.13, 7.75], [2.63, 8.88, 7.15], [0.54, 8.14, 5.63], [10.84, 1.64, 2.68], [9.32, 2.65, 0.8], [11.08, 5.96, 10.51], [1.43, 3.2, 3.84], [0.19, 1.28, 5.15], [7.09, 7.22, 6.23], [10.88, 5.89, 3.65], [9.35, 6.6, 2.01], [1.91, 7.89, 3.4], [2.53, 5.62, 3.68], [8.28, 10.09, 3.06], [3.76, 10.2, 5.16], [8.89, 5.59, 5.3], [0.57, 10.53, 6.66], [10.23, 3.46, 4.46], [2.16, 2.62, 10.1], [8.76, 1.87, 9.99], [1.17, 5.42, 8.58], [9.64, 10.76, 5.23], [5.81, 3.03, 6.5], [0.13, 5.13, 6.07], [7.82, 6.73, 0.3], [3.86, 0.84, 1.02], [3.66, 5.28, 0.68], [6.18, 2.74, 3.95], [6.76, 8.46, 9.84]], "Si": [[5.49, 3.69, 5.04], [8.42, 10.16, 1.46], [6.83, 8.78, 6.58], [7.4, 5.68, 5.93], [11.24, 11.05, 5.28], [0.03, 4.7, 7.64], [2.8, 4.01, 3.67], [10.35, 5.01, 4.9], [1.01, 8.97, 6.98], [10.29, 1.39, 1.18], [3.59, 2.54, 9.26], [0.63, 8.6, 4.08], [6.46, 7.27, 10.89], [1.19, 1.29, 10.26], [3.8, 0.24, 10.84], [3.9, 9.77, 6.73], [5.47, 9.6, 0.75], [8.19, 10.73, 4.53], [0.03, 2.41, 4.0], [4.37, 0.18, 2.39]], "Zn": [[3.9, 5.58, 9.87], [9.23, 5.55, 10.04], [10.29, 7.2, 8.19], [6.18, 4.11, 10.56]]}}, "density": {"method": "The volume that VASP's r²SCAN+rVV10 gave after the learned potential's quench.", "known_error": "It was 4% from the measured density (root mean square) in 45 oxide glasses and dense films.", "g_per_cm3": 2.3}, "thermal_conductivity": {"method": "Calculated by the harmonic theory of Allen and Feldman, in r²SCAN+rVV10 without spin, by our plane-wave PAW DFT code. That relaxed the cell's atoms again at its volume, to 0.003 eV/Å, and found its force constants by perturbation theory, at 500 eV and Γ. They were interpolated to 4×4×4 wavevectors, with the long-ranged forces of the Born charges. A mode's diffusivity sums its couplings to the others by the heat flux, and we gave that sum's delta function a Gaussian's standard deviation of 1.6 meV, which is four spacings of the lower half of the modes. The modes have Bose–Einstein statistics, and the structure is frozen at every temperature. Anharmonicity, the long free paths of sound waves, any electrons' heat and a film's interfaces are left out.", "known_error": "It usually reads low, and it failed its check on films. For about 55 bulk oxide glasses at room temperature, it gave a median 0.8 of the measured value, and 0.65 to 1.1 for eight in ten. About a quarter of those were measured as diffusivities, which we multiplied by our own heat capacities. For 19 oxide and nitride films the median was 0.8 too, but that range was 0.5 to 1.6, and it predicted the changes between one laboratory's films no better than assuming none. In–Zn and In–Ga–Zn oxides read 0.45 to 0.75, and no oxide of Hf or Zr could be checked. Other temperatures are nearly unchecked, and the cold values can be much lower still, as Si₃N₄'s was at 100 K.", "at_300_k_w_per_m_k": 0.709, "along_x_y_and_z_at_300_k_w_per_m_k": [0.785, 0.618, 0.725], "by_temperature_w_per_m_k": {"100 K": 0.382, "150 K": 0.506, "200 K": 0.593, "250 K": 0.658, "300 K": 0.709, "400 K": 0.782, "500 K": 0.83, "600 K": 0.863}}, "dielectric_response": {"method": "Perturbation theory in r²SCAN+rVV10 by our DFT code, on a shifted 2×2×2 mesh, with the ions' part from the harmonic modes at Γ. One soft mode can dominate that part in a cell.", "known_error": "These weren't themselves checked against measurements. In 356 oxide cells both constants were a median 2% above those of a method in VASP, whose static constant erred by about 25% against measured oxides. That one was 1.6 to 1.8 times too high for five of nine films with much La or Zr, and only 0.4 to 0.6 of the four highest measured constants, those of Nb₂O₅, SrTa₂O₆, LaLuO₃ and a bismuth borate.", "electronic_dielectric_constant": 2.2, "static_dielectric_constant": 4.04, "mean_born_charges_e": {"B": 2.15, "O": -1.57, "Si": 3.22, "Zn": 1.93}}, "run_times": ["r²SCAN+rVV10 relaxation, perturbation theory with a field and Allen–Feldman sums in our DFT code (103 atoms): 541 s on 16 vCPUs (AMD EPYC)."]}